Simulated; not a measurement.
{"formula": "La2Y3Sn2", "space_group": "C2/m", "property": "electric field gradients and quadrupole couplings", "method": {"name": "r²SCAN", "program": "dft", "known_error": "In our tests on 74 crystals, none a known magnet or with a U, 83 quadrupole couplings lay typically 10% from the measured ones, but small ones can be far off, and in four salts with nearly degenerate d orbitals Fe's Mössbauer splittings were mostly 1.6 to 3 times too large."}, "notes": ["The gradients are for atoms at rest. Vzz is the tensor's principal value of largest size. A coupling is the size of eQVzz/h, for the isotope's tabulated quadrupole moment Q (Stone, IAEA, INDC(NDS)-0833, 2021). A site's number counts its element's sites in the structure's order.", "Spin–orbit coupling is left out, which can move the gradients at and beside Sn. In our tests it moved some heavy elements' by next to nothing, and Bi's in Bi₂Se₃ by over half.", "The gradients are those of the magnetic state, whose order, uneven filling of the orbitals or slight distortion can give a site a gradient or an asymmetry that the structure's symmetry forbids. Where it makes a site's atoms differ, the largest is given. An NQR line leaves out the hyperfine field of that order, which would split it.", "The remaining notes are on the crystal's structure and ground state.", "r²SCAN can give a metal moments that are too large, or that the real one lacks, and can choose the wrong order."], "caution": "Some of these results are doubtful; see the notes after them.", "structure": {"cell": {"a": 12.574, "b": 4.48, "c": 8.966, "beta": 112.98}, "sites": [["La", "4i", 0.3532, 0, 0.197], ["Y", "2a", 0, 0, 0], ["Y", "4i", 0.1241, 0, 0.4428], ["Sn", "4i", 0.3402, 0, 0.785]], "relaxed_in": "r²SCAN", "starting_structure": "a calculated one from the Alexandria database"}, "values": {"sites": {"La": {"Vzz_1e21_V_per_m2": 5.94, "asymmetry": 0.32, "Vzz_axis": "at 90° to its shortest bond (to Sn)", "isotope": "139La", "quadrupole_coupling_size_MHz": 29.6, "highest_NQR_line_MHz": 6.27}, "Y1": {"Vzz_1e21_V_per_m2": -5.79, "asymmetry": 0.83}, "Y2": {"Vzz_1e21_V_per_m2": 2.61, "asymmetry": 1.0}, "Sn": {"Vzz_1e21_V_per_m2": 6.45, "asymmetry": 0.83}}}, "ground_state": {"method": "r²SCAN", "program": "dft", "energy_above_hull_meV_per_atom": 45, "magnetic_order": "antiferromagnetic"}, "notes_on_the_results": {"notes": ["At Y1, Y2 and Sn, a coarser mesh of k-points may change the gradient by up to a quarter, or by 0.04 × 10²¹ V/m² where it is small.", "Where the asymmetry is near 1, Vzz's sign and axis say little."]}, "run_times": {"this_property": ["r²SCAN single point with electric field gradients, 2 runs (14 atoms, spin-polarised): 6.5 min (225 k-points) and 23 min (480 k-points) on 16 vCPUs (Intel Xeon)."]}}